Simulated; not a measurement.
{"formula": "CdSiP2", "space_group": "I-42d", "property": "cell", "units": {"volume": "Å³ per atom", "a": "Å", "c": "Å"}, "notes": ["A calculated cell leaves out zero-point and thermal expansion, unless its method names them.", "The starting structure is a calculated one from the Open Quantum Materials Database, with 8 atoms in the primitive cell.", "A method without structure_from relaxed the crystal itself. Its time sums all of its runs on this crystal, with any search of magnetic orders. A method with structure_from starts from that ground state, whose runs its time leaves out, and so does one with relaxed_again_from, which then relaxes the crystal by its own method. Runs on elements and free atoms, which many crystals share, are mostly left out too. Machines differ, so like runs' times can differ severalfold. K-points are counted before symmetry."], "calculated": {"the local density approximation": [{"method": "LDA", "program": "our DFT code", "values": {"volume": 20.4, "a": 5.587, "c": 10.457}, "vCPU_hours": 0.042, "longest_run": "Our DFT code, LDA relaxation (8 atoms, 75 k-points, 5 steps): 16 s on 4 vCPUs (Intel Xeon)"}], "GGAs": [{"method": "AM05", "program": "VASP 6.6.1", "values": {"volume": 20.96, "a": 5.644, "c": 10.531}}, {"method": "BLYP", "program": "our DFT code", "values": {"volume": 22.78, "a": 5.817, "c": 10.77}, "vCPU_hours": 0.056, "longest_run": "Our DFT code, BLYP relaxation (8 atoms, 75 k-points, 6 steps): 21 s on 4 vCPUs (Intel Xeon)"}, {"method": "PBE", "program": "VASP 6.6.1", "values": {"volume": 21.65, "a": 5.72, "c": 10.588}}, {"method": "PBE", "program": "our DFT code", "values": {"volume": 21.67, "a": 5.725, "c": 10.578}, "vCPU_hours": 0.038, "longest_run": "Our DFT code, PBE relaxation (8 atoms, 75 k-points, 5 steps): 13 s on 4 vCPUs (Intel Xeon)"}, {"method": "PBEsol", "program": "our DFT code", "values": {"volume": 20.9, "a": 5.644, "c": 10.497}, "vCPU_hours": 0.04, "longest_run": "Our DFT code, PBEsol single point (8 atoms, 75 k-points, spin-polarised): 10 s on 4 vCPUs (Intel Xeon)"}, {"method": "PBEsol", "program": "VASP 6.6.1", "values": {"volume": 20.9, "a": 5.639, "c": 10.517}}, {"method": "revPBE", "program": "our DFT code", "values": {"volume": 22.09, "a": 5.768, "c": 10.623}, "vCPU_hours": 0.057, "longest_run": "Our DFT code, revPBE relaxation (8 atoms, 75 k-points, 5 steps): 16 s on 4 vCPUs (Intel Xeon)"}, {"method": "RPBE", "program": "our DFT code", "values": {"volume": 22.25, "a": 5.784, "c": 10.64}, "vCPU_hours": 0.046, "longest_run": "Our DFT code, RPBE relaxation (8 atoms, 75 k-points, 5 steps): 16 s on 4 vCPUs (Intel Xeon)"}, {"method": "PBEsol, at 300 K with vibrations, on the crystal relaxed again in that", "program": "Our DFT code; the learned potential PET-OMAD; the learned potential PET-MAD; the learned potential PET-OMat", "relaxed_again_from": "r²SCAN", "calculation": "quasi-harmonic phonons", "notes": ["Learned potentials only chose its wavevectors and screened its stability."], "values": {"volume": 21.05}, "details": {"volume": "and 20.90 without them"}, "vCPU_hours": 9.2, "longest_run": "Our DFT code, PBEsol single point (32 atoms, 45 k-points): 31 s on 16 vCPUs (Intel Xeon)"}], "GGAs with dispersion forces": [{"method": "BEEF-vdW", "program": "VASP 6.6.1", "values": {"volume": 21.79, "a": 5.756, "c": 10.521}}, {"method": "optB86b-vdW", "program": "VASP 6.6.1", "values": {"volume": 21.3, "a": 5.689, "c": 10.527}}, {"method": "optB88-vdW", "program": "VASP 6.6.1", "values": {"volume": 21.6, "a": 5.717, "c": 10.576}}, {"method": "PBE+D3", "program": "our DFT code", "values": {"volume": 20.89, "a": 5.663, "c": 10.425}, "vCPU_hours": 0.049, "longest_run": "Our DFT code, PBE+D3 relaxation (8 atoms, 75 k-points, 4 steps): 13 s on 4 vCPUs (Intel Xeon)"}, {"method": "rev-vdW-DF2", "program": "VASP 6.6.1", "values": {"volume": 21.34, "a": 5.692, "c": 10.541}}, {"method": "revPBE+D3", "program": "our DFT code", "values": {"volume": 20.51, "a": 5.642, "c": 10.307}, "vCPU_hours": 0.048, "longest_run": "Our DFT code, revPBE+D3 relaxation (8 atoms, 75 k-points, 5 steps): 14 s on 4 vCPUs (Intel Xeon)"}, {"method": "rVV10", "program": "VASP 6.6.1", "values": {"volume": 21.9, "a": 5.742, "c": 10.626}}, {"method": "vdW-DF-cx", "program": "VASP 6.6.1", "values": {"volume": 21.06, "a": 5.666, "c": 10.498}}, {"method": "vdW-DF2", "program": "VASP 6.6.1", "values": {"volume": 23.1, "a": 5.86, "c": 10.763}}, {"method": "vdW-DF3-opt2", "program": "VASP 6.6.1", "values": {"volume": 21.25, "a": 5.681, "c": 10.533}}], "meta-GGAs": [{"method": "LAK", "program": "VASP 6.6.1", "values": {"volume": 21.91, "a": 5.769, "c": 10.533}}, {"method": "MS2", "program": "VASP 6.6.1", "values": {"volume": 21.04, "a": 5.676, "c": 10.448}}, {"method": "OFR2", "program": "VASP 6.6.1", "values": {"volume": 21.02, "a": 5.666, "c": 10.479}}, {"method": "revTPSS", "program": "VASP 6.6.1", "values": {"volume": 21.2, "a": 5.703, "c": 10.429}}, {"method": "r²SCAN", "program": "our DFT code", "values": {"volume": 21.24, "a": 5.694, "c": 10.482}, "vCPU_hours": 0.038, "longest_run": "Our DFT code, r²SCAN single point with band energies (8 atoms, 75 k-points, bands at 38 k-points): 8 s on 4 vCPUs (Intel Xeon)"}, {"method": "r²SCAN", "program": "VASP 6.6.1", "values": {"volume": 21.19, "a": 5.688, "c": 10.481}}, {"method": "r²SCAN", "program": "ABINIT 10.8.3", "values": {"volume": 21.22, "a": 5.692, "c": 10.479}}, {"method": "r²SCAN+D3", "program": "our DFT code", "values": {"volume": 20.93, "a": 5.668, "c": 10.424}, "vCPU_hours": 0.081, "longest_run": "Our DFT code, r²SCAN+D3 single point (8 atoms, 75 k-points, spin-polarised): 23 s on 4 vCPUs (Intel Xeon)"}, {"method": "r²SCAN+D4", "program": "our DFT code", "values": {"volume": 21.01, "a": 5.675, "c": 10.44}, "vCPU_hours": 0.077, "longest_run": "Our DFT code, r²SCAN+D4 single point (8 atoms, 75 k-points, spin-polarised): 25 s on 4 vCPUs (Intel Xeon)"}, {"method": "r²SCAN+rVV10", "program": "our DFT code", "values": {"volume": 21.05, "a": 5.679, "c": 10.443}, "vCPU_hours": 0.13, "longest_run": "Our DFT code, r²SCAN+rVV10 single point (8 atoms, 75 k-points, spin-polarised): 38 s on 4 vCPUs (Intel Xeon)"}, {"method": "r²SCAN-L", "program": "VASP 6.6.1", "values": {"volume": 21.27, "a": 5.709, "c": 10.443}}, {"method": "SCAN", "program": "VASP 6.6.1", "values": {"volume": 21.04, "a": 5.665, "c": 10.491}}, {"method": "r²SCAN, at 300 K with vibrations", "program": "Our DFT code; the learned potential PET-OMAD; the learned potential PET-MAD; the learned potential PET-OMat", "structure_from": "r²SCAN", "calculation": "quasi-harmonic phonons", "notes": ["Learned potentials only chose its wavevectors and screened its stability."], "values": {"volume": 21.39}, "details": {"volume": "and 21.24 without them"}, "vCPU_hours": 4.1, "longest_run": "Our DFT code, r²SCAN single point (32 atoms, 32 k-points): 59 s on 16 vCPUs (Intel Xeon)"}], "hybrid functionals": [{"method": "B3LYP", "program": "our DFT code", "values": {"volume": 22.06, "a": 5.759, "c": 10.64}, "vCPU_hours": 0.69, "longest_run": "Our DFT code, B3LYP relaxation (8 atoms, 32 k-points, 5 steps): 97 s on 16 vCPUs (AMD EPYC)"}, {"method": "HSE06", "program": "our DFT code", "values": {"volume": 21.24, "a": 5.692, "c": 10.489}, "vCPU_hours": 0.18, "longest_run": "Our DFT code, HSE06 single point with band energies (8 atoms, 75 k-points, bands at 3 k-points): 20 s on 16 vCPUs (AMD EPYC)"}, {"method": "HSE06", "program": "VASP 6.6.1", "values": {"volume": 21.2, "a": 5.688, "c": 10.486}}, {"method": "HSE06+D3", "program": "our DFT code", "values": {"volume": 20.47, "a": 5.625, "c": 10.35}, "vCPU_hours": 0.89, "longest_run": "Our DFT code, HSE06+D3 relaxation (8 atoms, 32 k-points, 4 steps): 2.0 min on 16 vCPUs (Intel Xeon)"}, {"method": "HSEsol", "program": "our DFT code", "values": {"volume": 20.75, "a": 5.638, "c": 10.447}, "vCPU_hours": 0.47, "longest_run": "Our DFT code, HSEsol single point with band energies (8 atoms, 75 k-points, bands at 4 k-points): 46 s on 16 vCPUs (Intel Xeon)"}, {"method": "PBE0", "program": "our DFT code", "values": {"volume": 21.2, "a": 5.689, "c": 10.483}, "vCPU_hours": 0.49, "longest_run": "Our DFT code, PBE0 relaxation (8 atoms, 32 k-points, 3 steps): 61 s on 16 vCPUs (AMD EPYC)"}, {"method": "r²SCAN0", "program": "our DFT code", "values": {"volume": 21.02, "a": 5.675, "c": 10.442}, "vCPU_hours": 0.35, "longest_run": "Our DFT code, r²SCAN0 relaxation (8 atoms, 32 k-points, 4 steps): 42 s on 16 vCPUs (AMD EPYC)"}, {"method": "r²SCANh", "program": "our DFT code", "values": {"volume": 21.15, "a": 5.686, "c": 10.465}, "vCPU_hours": 0.36, "longest_run": "Our DFT code, r²SCANh relaxation (8 atoms, 32 k-points, 4 steps): 41 s on 16 vCPUs (AMD EPYC)"}], "quantum Monte Carlo and coupled clusters": [{"method": "AFQMC", "program": "Our DFT code; VASP 6.6.1", "structure_from": "r²SCAN", "calculation": "AFQMC on the volume", "qualified_as": {"volume": "in a supercell of 8 atoms, carried to the infinite crystal by the RPA"}, "uncertainty_of_the_calculation": {"volume": 0.23}, "notes": ["Our DFT code calculated the energy by auxiliary-field quantum Monte Carlo (AFQMC) at 19.22, 21.24 and 23.47 Å³ per atom, in a supercell of 8 atoms at one k-point, with a basis made from PBEsol's orbitals. VASP carried it to the infinite crystal by the random-phase approximation (RPA) on Hartree–Fock orbitals. The cell's shape changes as it does under a slight pressure in r²SCAN. At each volume, r²SCAN relaxed the atoms."], "values": {"volume": 20.96}}]}}